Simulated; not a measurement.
{"reaction": "Sr(NEt2)2 → Sr(NHEt)(NEt2) + C2H4", "what": "Loss of an alkene from NEt2 in bis(diethylamido)strontium, in the gas", "ligands": {"NEt2": "diethylamido", "NHEt": "ethylamido"}, "about": "Each species is calculated as one uncharged molecule in vacuum, in its lowest form found, whatever its form in a real solid, liquid or vapour. Molecules are chosen to fill series, and some have never been made.", "series": ["Loss of an alkene from NEt2 in M(NEt2)2, in the gas", "Loss of an alkene from X in SrX2, in the gas"], "method": {"program": "The DFT code, in Gaussian basis sets, with all electrons and scalar relativity (X2C).", "structures": "Shapes, conformers and spins were searched with the learned potential OrbMol-v2. The lowest few of each spin were then relaxed in PBE0-D3(BJ), which also gave the harmonic vibrations. That used x2c-TZVPPall on C and H, and the energies' basis on other atoms.", "energies": "Single points on those structures, each with a search for lower electronic states, in x2c-TZVPPall (quadruple zeta from K on) with added diffuse functions, and with no counterpoise correction. Open shells are unrestricted, and so is a singlet where that lowers it. Each species has the spin that is lowest in ωB97M-V, which is the main method. ωB97M(2) is a double hybrid.", "CCSD(T)": "On restricted Hartree–Fock orbitals, in x2c-TZVPPall, plus MP2's change on going to x2c-QZVPPall with added diffuse functions. Hf to Hg instead have cc-pwCVTZ-PP and cc-pwCVQZ-PP, with core potentials. The valence is correlated, with any shells just under it, and the rest is frozen. It isn't extrapolated to a complete basis.", "thermal_terms": "An ideal gas at 1 bar, of rigid rotors with PBE0-D3(BJ)'s unscaled harmonic vibrations. The entropy of modes under about 100 cm⁻¹ is damped by Grimme's formula. Only one conformer counts, so entropies and free energies of floppy molecules are rough. All the methods share these terms, and the spin–orbit shift.", "charges_and_bond_orders": "Intrinsic charges and spin populations come from the DFT code's own form of intrinsic atomic orbitals, and bond orders are Wiberg–Mayer indices in similar orbitals.", "spin_orbit_coupling": "Its shift is that of self-consistent two-component PBE0, in a triple-zeta basis with spin–orbit core potentials on heavy atoms. A light degenerate radical has its first-order lowering instead, and a free F, Cl or Br atom has its hydride's shift plus that lowering (an atom's from the DFT code's built-in PBE atom)."}, "check_against_measurements": "This kind of step is unchecked, as the check had no such case. On 16 measured enthalpies of reductive elimination (of H2, CH4, SiH4 or a halogen, mostly from groups 13 and 14), ωB97M-V is off by a mean of 11 kJ/mol (3.7%), and passes the marks that were set beforehand.", "check_of_the_search": "Of 139 random reactions that were searched again, with 2.5 times the effort and other random starts, 0 of 263 species and 2 of 32 saddles came out over 4 kJ/mol lower. The largest fall in a barrier was 41 kJ/mol (13%). The reaction enthalpies moved by a mean of 0.1 kJ/mol (0.04%). That leaves out 1 whose repeat hadn't ended.", "products_less_reactants": {"enthalpy_at_298_K_kJ_per_mol": {"ωB97M-V": 83.6, "PBE0-D3(BJ)": 99.1, "r²SCAN-D4": 90.5, "ωB97M(2)": 85.6, "CCSD(T)": 82.6}, "agreement": "The 5 values agree on its sign. They span 17 kJ/mol, or 20% of ωB97M-V's.", "its_parts_kJ_per_mol": {"ωB97M-V electronic energy": 92.2, "spin–orbit shift": 0.0, "PBE0-D3(BJ) zero-point energy": -11.4, "heating to 298 K": 2.8}, "PBE0-D3(BJ)_entropy_at_298_K_J_per_mol_K": 161, "ωB97M-V_Gibbs_energy_at_1_bar_kJ_per_mol": {"298 K": 36, "500 K": 2, "700 K": -32}, "D3(BJ)_dispersion's_part_of_PBE0's_value_kJ_per_mol": 15.4}, "barrier": {"path": "One step, in the reactant's spin, in which a hydrogen moves from the alkyl group's second carbon to the ligand's donor atom, whose bond to that group breaks. No other mechanism was searched, and one may be faster.", "no_result": "In 32 tries the learned potential OrbMol-v2 found no saddle point that joins these reactants and products. That doesn't show that there is none."}, "species": [{"species": "Sr(NEt2)2", "name": "bis(diethylamido)strontium", "formula": "C8H20N2Sr", "spin": "singlet", "starts_relaxed": {"by the learned potential": 72, "by DFT, until clearly higher": 1}, "in_PBE0-D3(BJ)": {"bonds_to_the_centre": [{"ligand": "NEt2", "count": 2, "distances_Å": {"Sr–N": 2.316}, "bond_order": 0.35, "relaxed_force_constant_N_per_m": 143, "ligand's_intrinsic_charge_e": -0.91}], "angles_degrees": {"N–Sr–N": [122]}, "centre's_charge_e": {"intrinsic": 1.82, "Bader": 1.56}, "dipole_moment_D": 4.77, "highest_filled_level_eV": -4.54, "orbital_gap_eV": 3.3, "zero_point_energy_kJ_per_mol": 713.4, "entropy_at_298_K_J_per_mol_K": 547, "strongest_harmonic_infrared_bands_[cm⁻¹,km/mol]": [[1193, 167], [1221, 196], [1351, 144], [2877, 438], [2890, 727]], "atoms_Å": "Sr 0.000 0.000 0.000; C -0.781 -2.644 -1.738; C 0.733 -2.628 -1.866; N 1.304 -1.567 -1.099; C 2.724 -1.490 -1.259; C 3.306 -0.369 -0.416; H -1.238 -3.458 -2.303; H -1.219 -1.713 -2.123; H -1.084 -2.777 -0.690; H 0.982 -2.546 -2.943; H 1.115 -3.623 -1.562; H 3.223 -2.438 -0.977; H 3.013 -1.320 -2.315; H 4.386 -0.280 -0.541; H 2.864 0.597 -0.687; H 3.118 -0.551 0.649; C -0.254 1.829 -2.765; C 0.167 2.853 -1.725; N 0.207 2.268 -0.421; C 0.595 3.210 0.581; C 0.697 2.545 1.944; H 0.436 0.976 -2.779; H -1.265 1.457 -2.553; H -0.272 2.248 -3.772; H -0.532 3.711 -1.774; H 1.150 3.269 -2.024; H 1.574 3.679 0.357; H -0.115 4.057 0.662; H 0.974 3.249 2.730; H 1.464 1.760 1.941; H -0.266 2.106 2.237"}}, {"species": "Sr(NHEt)(NEt2)", "name": "(diethylamido)(ethylamido)strontium", "formula": "C6H16N2Sr", "spin": "singlet", "starts_relaxed": {"by the learned potential": 56, "by DFT, until clearly higher": 3}, "in_PBE0-D3(BJ)": {"bonds_to_the_centre": [{"ligand": "NHEt", "count": 1, "distances_Å": {"Sr–N": 2.302}, "bond_order": 0.39, "relaxed_force_constant_N_per_m": 150, "ligand's_intrinsic_charge_e": -0.92}, {"ligand": "NEt2", "count": 1, "distances_Å": {"Sr–N": 2.319}, "bond_order": 0.35, "relaxed_force_constant_N_per_m": 143, "ligand's_intrinsic_charge_e": -0.92}], "angles_degrees": {"N–Sr–N": [127]}, "centre's_charge_e": {"intrinsic": 1.84, "Bader": 1.57}, "dipole_moment_D": 4.39, "highest_filled_level_eV": -4.63, "orbital_gap_eV": 3.41, "zero_point_energy_kJ_per_mol": 567.8, "entropy_at_298_K_J_per_mol_K": 489, "strongest_harmonic_infrared_bands_[cm⁻¹,km/mol]": [[2877, 216], [2892, 384], [2921, 219], [2982, 142], [3037, 126]], "atoms_Å": "Sr 0.000 0.000 0.000; C -0.330 -3.183 0.610; C -1.463 -2.945 -0.378; N -1.495 -1.564 -0.785; H -0.461 -2.571 1.513; H 0.643 -2.947 0.157; H -0.278 -4.222 0.941; H -1.312 -3.643 -1.220; H -2.396 -3.277 0.111; H -2.256 -1.428 -1.440; C 1.978 2.338 0.967; C 1.066 3.098 0.017; N 0.068 2.250 -0.558; C -0.784 2.982 -1.447; C -1.846 2.090 -2.061; H 1.412 1.908 1.804; H 2.515 1.534 0.445; H 2.740 2.983 1.407; H 1.703 3.575 -0.754; H 0.622 3.944 0.579; H -1.287 3.822 -0.930; H -0.207 3.457 -2.265; H -2.496 2.645 -2.740; H -2.481 1.646 -1.288; H -1.391 1.275 -2.635"}}, {"species": "C2H4", "name": "ethylene", "formula": "C2H4", "smiles": "C=C", "spin": "singlet"}], "run_times": ["search over shapes, conformers and spins, with the learned potential OrbMol-v2, 3 runs (6 to 31 atoms): 14 to 461 s each on 4 vCPUs (AMD EPYC).", "PBE0-D3(BJ) relaxations and vibrations, in the DFT code (31 atoms): 250 s on 16 vCPUs (AMD EPYC).", "single points in four functionals, with PBE0's charges and bond orders, in the DFT code (31 atoms): 246 s on 16 vCPUs (AMD EPYC).", "PBE0-D3(BJ) relaxations and vibrations, in the DFT code (25 atoms): 458 s on 8 vCPUs (AMD EPYC).", "single points in four functionals, with PBE0's charges and bond orders, in the DFT code (25 atoms): 243 s on 8 vCPUs (AMD EPYC).", "PBE0-D3(BJ) relaxations and vibrations, in the DFT code (6 atoms): 10 s on 4 vCPUs (AMD EPYC).", "single points in four functionals, with PBE0's charges and bond orders, in the DFT code (6 atoms): 17 s on 4 vCPUs (AMD EPYC).", "PBE0 single points without and with spin–orbit coupling, in the DFT code, 2 runs (25 to 31 atoms): 20 to 38 s each on 8 vCPUs (AMD EPYC, Intel Xeon).", "CCSD(T) in a triple-zeta basis, and MP2 in a quadruple-zeta one, in the DFT code, 2 runs (25 to 31 atoms): 36 to 58 s each on one H200.", "PBE0 single points without and with spin–orbit coupling, in the DFT code (6 atoms): 3 s on 4 vCPUs (AMD EPYC).", "CCSD(T) in a triple-zeta basis, and MP2 in a quadruple-zeta one, in the DFT code (6 atoms): 5 s on 4 vCPUs (AMD EPYC).", "search for the saddle point, with the learned potential OrbMol-v2 (31 atoms): 772 s on 4 vCPUs (AMD EPYC)."]}